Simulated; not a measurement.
{"formula": "Ag2SiS3", "space_group": "Cmc2_1", "property": "surface energy and band edges", "of": {"face": "(1 0 0)", "termination": "AgS, with SiS at 1.74 Å beneath it as cut"}, "method": {"name": "r²SCAN on a slab, with HSE06 for the band edges that are marked so", "program": "dft", "known_error": "In our tests on ten faces, ionisation energies were on average 0.4 eV off in HSE06 and 0.8 in r²SCAN, and up to 1.1 and 1.7 too low (MgO), and seven faces' affinities 0.3 and 0.4 eV off on average, and up to 0.9 and 1.2; the surface energy is untested."}, "notes": ["The cut breaks 9.0 Ag–S (2.63 Å) bonds per nm², for the two new faces together.", "The slab is bare and stoichiometric. A learned potential (PET-OMat) chose its cut and starting positions, from which r²SCAN relaxed it, with its middle held. A reconstruction may have been missed.", "The remaining notes are on the crystal's structure and ground state.", "r²SCAN puts Cu's and Ag's filled d levels too high, so such a compound's gap is typically 0.6 to 1.1 eV too narrow, and can close."], "caution": "The crystal's structure or ground state is in some doubt; see the notes after the results.", "values": {"surface_energy_J_per_m2": 0.17, "ionisation_energy_eV": 5.8, "electron_affinity_eV": 4.11, "ionisation_energy_hse06_eV": 6.25, "electron_affinity_hse06_eV": 3.89, "gap_at_face_eV": 1.7, "tensile_surface_stress_averaged_over_directions_N_per_m": 0.2, "outer_atoms_move_out_from_slab_middle_A": {"Ag": -0.51, "S": 0.07}}, "structure": {"cell": {"a": 11.546, "b": 7.055, "c": 6.28}, "sites": [["Ag", "8b", 0.1482, 0.1353, 0], ["Si", "4a", 0, 0.3463, 0.472], ["S", "4a", 0, 0.3707, 0.8288], ["S", "8b", 0.1537, 0.2077, 0.3953]], "relaxed_in": "r²SCAN", "starting_structure": "a calculated one from the Open Quantum Materials Database", "slab": {"atoms": 36, "thickness_A": 17.3, "surface_cell": {"a": 6.28, "b": 7.05, "gamma": 90.0}}}, "ground_state": {"method": "r²SCAN", "program": "dft", "energy_above_hull_meV_per_atom": 12, "magnetic_order": "none"}, "notes_on_the_results": {"notes": ["The remaining notes are on the crystal's structure and ground state.", "Another structure of this formula, one from the Materials Project in space group P2_1/c, lies 9 meV per atom below the crystal."]}, "run_times": {"this_property": ["The learned potential PET-OMat, first guess at the structure, which DFT may not use (12 atoms): 10 s on 4 vCPUs (AMD EPYC).", "The learned potential PET-OMat, screening and relaxations of candidate slabs, 3 runs (at most 128 atoms): from 66 s (1 face) to 5.3 min (12 faces) on 16 vCPUs (AMD EPYC), summing to 9.1 min.", "r²SCAN relaxation in a fixed cell, 6 runs (cell with vacuum): from 22 s (36 atoms, 9 k-points, 6 steps) to 32 s (24 atoms, 9 k-points, 9 steps) on 16 vCPUs, summing to 2.5 min.", "r²SCAN single point, 9 runs: from 15 s (12 atoms, 48 k-points) to 49 s (36 atoms, 12 k-points, cell with vacuum) on 4 vCPUs (AMD EPYC), summing to 3.8 min.", "r²SCAN single point, 2 runs (cell with vacuum): 18 s (36 atoms, 12 k-points) and 27 s (48 atoms, 8 k-points) on 16 vCPUs (AMD EPYC).", "r²SCAN single point with band energies, 2 runs (36 atoms, 12 k-points, bands at 16 k-points, cell with vacuum): 32 to 41 s each on 16 vCPUs (AMD EPYC).", "r²SCAN single point with band energies, 2 runs (12 atoms, 36 k-points, bands at 1 k-point): 10 s each on 4 vCPUs (AMD EPYC).", "HSE06 single point with band energies (12 atoms, 36 k-points, bands at 2 k-points): 20 s on 16 vCPUs (AMD EPYC).", "HSE06 single point, 2 runs (24 atoms, 4 k-points, cell with vacuum): 23 to 25 s each on 16 vCPUs (AMD EPYC).", "Together these used 4.2 vCPU-hours.", "These runs were for 4 cuts of its faces together."]}}